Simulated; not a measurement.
{"formula": "Tl3NpV2S6", "space_group": "C2/m", "property": "band gap", "method": {"name": "HSE06, without phonons or spin–orbit coupling", "program": "dft", "known_error": "We have no test on such magnets, and in our tests on four magnetic dioxides of actinides HSE06 missed the measured gap by 0.3 eV on average."}, "notes": ["The least direct gap is taken within one spin.", "Spin–orbit coupling, which is left out, may narrow this gap.", "In our tests on 202 insulators with thallium, it took 0.15 eV off the gap in the median, and up to 1.0.", "HSE06 can open a false gap in a magnetic chalcogenide, pnictide or intermetallic compound of V, Cr, Fe, Co or Ni that is really a metal, or make a real gap far too wide: in one of our tests three times the measured one.", "HSE06 with spin–orbit coupling isn't set up here for magnets.", "Coordinates of k are in the reciprocal axes of the conventional cell.", "The remaining notes are on the crystal's structure and ground state.", "A partly filled 5f shell has several states in r²SCAN, and a calculation can end in one that is up to 0.1 eV per atom above the lowest, with another gap and another ranking of the magnetic orders.", "The ground state's moments on neptunium are the spins alone, without the orbital moments that spin–orbit coupling brings. The real moments on neptunium, and their order, may be quite different, or they may vanish.", "r²SCAN puts the filled 5f levels of neptunium too high and the empty ones too low, which can close a gap, and then makes its magnetic order unreliable.", "Without a U, r²SCAN can turn an insulating sulfide or selenide with moments into a metal, as r²SCAN did GaV₄S₈ in our tests, though most such metals had no gap in HSE06 either.", "r²SCAN can give a metal moments that are too large, or that the real one lacks, and can choose the wrong order."], "values": {"band_gap_eV": 1.05, "gap_type": "indirect", "valence_top_at": "zone-boundary point k = (0, 1, 0.5)", "conduction_bottom_at": "zone-boundary point k = (0, 1, 0)", "least_direct_gap_eV": 1.1, "least_direct_gap_at": "zone-boundary point k = (0, 1, 0)", "band_gap_with_spin_orbit_eV": null}, "structure": {"cell": {"a": 6.525, "b": 11.286, "c": 7.759, "beta": 106.26}, "sites": [["Tl", "2a", 0, 0, 0], ["Tl", "4g", 0, 0.3376, 0], ["Np", "2d", 0, 0.5, 0.5], ["V", "4h", 0, 0.1668, 0.5], ["S", "4i", 0.204, 0, 0.681], ["S", "8j", 0.2402, 0.3221, 0.6869]], "relaxed_in": "r²SCAN", "starting_structure": "a calculated one from the Alexandria database"}, "ground_state": {"method": "r²SCAN", "program": "dft", "energy_above_hull_meV_per_atom": 43, "band_gap_eV": 0.0, "band_gap_with_spin_orbit_eV": 0.0, "magnetic_order": "ferromagnetic", "kind_of_order_is_decided_in_this_method": false}, "notes_on_the_results": {"notes": ["Both edges belong to the majority spin.", "The structure was relaxed as a metal's, since r²SCAN leaves it no gap."]}, "run_times": {"this_property": ["HSE06 single point with band energies, with its SCF unconverged, 3 runs (12 atoms, 60 k-points, bands at 11 k-points, spin-polarised): 96 s to 8.8 min each on 16 vCPUs (Intel Xeon), summing to 16 min.", "HSE06 single point with band energies (12 atoms, 60 k-points, bands at 11 k-points, spin-polarised): 30 min on 16 vCPUs (AMD EPYC).", "PBEsol+U single point, 7 runs (12 atoms, 12 k-points, spin-polarised): 9 s to 3.9 min each on 4 vCPUs, summing to 11 min.", "PBEsol+U search for the lowest filling of the orbitals (12 atoms, 12 k-points, spin-polarised, light settings): 1.8 min on 4 vCPUs (Intel Xeon).", "Together these used 13 vCPU-hours."]}}